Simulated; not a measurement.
{"formula": "CaScSi2", "space_group": "Amm2", "property": "plasma frequency and Fermi velocity", "method": {"name": "r²SCAN", "program": "The DFT code and BoltzTraP2 26.3.1", "known_error": "In our tests on 28 metals, its plasma frequencies missed the measured ones by 13% in the median and were mostly too high, most of all in the magnets Fe and FeSn, at 1.7 and 2.6 times the measured."}, "notes": ["BoltzTraP2 interpolated the bands from 399 irreducible k-points. The sums over the Fermi surface are at 300 K, without spin–orbit coupling. The plasma frequency is Drude's, unscreened. All electrons are taken to have one mean free path λ, which isn't calculated. Correlations that make electrons heavier are left out."], "structure": {"cell": {"a": 3.758, "b": 4.215, "c": 10.439}, "sites": [["Ca", "2a", 0, 0, 0], ["Sc", "2b", 0.5, 0, 0.2772], ["Si", "2a", 0, 0, 0.7228], ["Si", "2b", 0.5, 0, 0.5763]], "relaxed_in": "r²SCAN", "starting_structure": "a calculated one from the Open Quantum Materials Database"}, "values": {"plasma_frequency_eV": 3.19, "rms_fermi_velocity_1e5_m_per_s": 3.77, "resistivity_times_mean_free_path_1e-16_ohm_m2": 19.5, "lowest_plasma_frequency_eV": 1.45, "highest_plasma_frequency_eV": 4.68, "resistivity_times_mean_free_path_along_best_axis_1e-16_ohm_m2": 9.33, "resistivity_times_mean_free_path_along_worst_axis_1e-16_ohm_m2": 80.6}, "ground_state": {"method": "r²SCAN", "program": "dft", "energy_above_hull_meV_per_atom": 107, "magnetic_order": "none"}, "notes_on_the_results": {"notes": ["The plasma frequency is 4.68 eV along a, 2.54 along c and 1.45 along b, with a root mean square of 3.19. On their own k-mesh, these sums have 0.57 states per eV and atom at the Fermi level.", "The resistivity times λ is 9.33 × 10⁻¹⁶ Ω m² along a, 29.2 along c and 80.6 along b, with a harmonic mean of 19.5."]}, "run_times": {"this_property": ["r²SCAN single point with band energies, 3 runs (4 atoms, 576 k-points): from 9 s (bands at 161 k-points) to 13 s (bands at 320 k-points) on 4 vCPUs (AMD EPYC), summing to 33 s.", "BoltzTraP2, band interpolation and Boltzmann transport, 2 runs (4 atoms, 3 bands): 3 s (161 irreducible k-points) and 3 s (399 irreducible k-points) on 4 vCPUs (AMD EPYC).", "Together these used 2.6 vCPU-minutes."]}}